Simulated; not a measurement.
{"formula": "SrV3O8", "space_group": "C2/m", "property": "surface energy and band edges", "of": {"face": "(0 0 1)", "termination": "half a plane of Sr, with O at 0.53 Å beneath it as cut"}, "method": {"name": "r²SCAN+U (U = 1 eV on V) on a slab, with HSE06 for the band edges that are marked so", "program": "dft", "known_error": "Magnets with a gap are untested, and on ten faces of other crystals ionisation energies were on average 0.8 eV too low in r²SCAN and 0.4 eV off in HSE06, and up to 1.7 and 1.1 too low. No slab in those tests had a U."}, "notes": ["The slab was started in the crystal's magnetic order, and no other was tried at the face.", "The moments are sizes, for each element's outermost atoms, however deep those lie. Each is within a sphere whose radius is about 0.4 of its atom's shortest bond, so a change in that bond at the face changes the value by that alone.", "The cut leaves half of one plane on each side, and a face that ends in a whole plane can have very different values.", "In the slab's middle, the orbitals that have a U started from the crystal's own filling. Near its faces they went on from a thinner slab's, which had started from that too. The free atoms were slightly shaken. The outer ions' other fillings weren't searched, and one may lie lower.", "The slab is bare and stoichiometric. A learned potential (PET-OMat) chose its cut and starting positions, from which r²SCAN+U relaxed it, with its middle held. A reconstruction may have been missed.", "The remaining notes are on the crystal's structure and ground state.", "r²SCAN+U can choose the wrong magnetic order, or give one to a crystal that really has none.", "A U can give moments to a compound with one d electron that really has none, as it does the metal SrVO₃, and VO₂, whose ions really pair."], "caution": "Some of these results are doubtful; see the notes after them.", "structure": {"cell": {"a": 8.429, "b": 5.587, "c": 7.197, "beta": 93.03}, "sites": [["Sr", "2a", 0, 0, 0], ["V", "2c", 0, 0, 0.5], ["V", "4i", 0.3689, 0, 0.7169], ["O", "4i", 0.2158, 0, 0.5473], ["O", "4i", 0.3, 0, 0.927], ["O", "8j", -0.0198, 0.2412, 0.697]], "relaxed_in": "r²SCAN+U (U = 1 eV on V)", "starting_structure": "a calculated one from the Open Quantum Materials Database", "slab": {"atoms": 72, "thickness_A": 21.6, "surface_cell": {"a": 5.06, "b": 9.38, "gamma": 83.2}}}, "values": {"surface_energy_J_per_m2": 0.69, "ionisation_energy_eV": 4.53, "electron_affinity_eV": 3.58, "ionisation_energy_hse06_eV": 5.59, "electron_affinity_hse06_eV": 3.19, "gap_at_face_eV": 0.95, "tensile_surface_stress_averaged_over_directions_N_per_m": -0.1, "outer_atoms_move_out_from_slab_middle_A": {"Sr": -0.39}, "moment_within_spheres_of_topmost_atoms_μB": {"V": 0.03}, "their_moment_within_spheres_in_the_crystal_μB": {"V": 0.02}}, "ground_state": {"method": "r²SCAN+U", "program": "dft", "energy_above_hull_meV_per_atom": 10, "magnetic_order": "ferromagnetic", "kind_of_order_is_decided_in_this_method": false}, "notes_on_the_results": {"notes": ["In HSE06 the crystal and the slab may have their open shells in different states, so its band edges are less sure.", "The cut breaks 12.7 Sr–O (2.56 to 2.61 Å) bonds per nm², besides 8.5 Sr–O (3.29 Å) contacts, for the two new faces together.", "The remaining notes are on the crystal's structure and ground state.", "The magnetic order is undecided, since the lowest states are too close to rank with confidence.", "The gap depends on the order: in r²SCAN+U and on the same k-points, another state, with opposed spins and no net moment, has a gap that is 0.17 eV wider."]}, "run_times": {"this_property": ["The learned potential PET-OMat, first guess at the structure, which DFT may not use (12 atoms): 11 s on 4 vCPUs (Intel Xeon).", "The learned potential PET-OMat, screening and relaxations of candidate slabs, 3 runs (at most 96 atoms): from 3.6 min (1 face) to 11 min (12 faces) on 16 vCPUs (AMD EPYC), summing to 20 min.", "r²SCAN+U relaxation in a fixed cell, 4 runs (spin-polarised): from 46 s (12 atoms, 234 k-points, 7 steps) to 2.4 min (48 atoms, 10 k-points, cell with vacuum, 11 steps) on 16 vCPUs (AMD EPYC), summing to 6.3 min.", "r²SCAN+U single point, 2 runs (12 atoms, spin-polarised): 10 s (216 k-points) and 15 s (234 k-points) on 16 vCPUs (AMD EPYC).", "r²SCAN+U single point, 2 runs (48 atoms, 18 k-points, spin-polarised, cell with vacuum): 3.0 to 4.7 min each on 4 vCPUs (AMD EPYC).", "r²SCAN+U relaxation in a fixed cell, 4 runs (spin-polarised): from 89 s (24 atoms, 90 k-points, 8 steps) to 5.6 min (72 atoms, 15 k-points, cell with vacuum, 8 steps) on 16 vCPUs (AMD EPYC), summing to 13 min.", "r²SCAN+U single point, 6 runs (spin-polarised): from 23 s (24 atoms, 90 k-points) to 2.4 min (72 atoms, 18 k-points, cell with vacuum) on 16 vCPUs (AMD EPYC), summing to 7.2 min.", "r²SCAN+U single point with band energies, 3 runs (spin-polarised): from 9 s (12 atoms, 147 k-points, bands at 1 k-point) to 4.4 min (72 atoms, 18 k-points, bands at 22 k-points, cell with vacuum) on 16 vCPUs (AMD EPYC), summing to 8.3 min.", "r²SCAN+U single point with band energies (12 atoms, 48 k-points, bands at 1 k-point, spin-polarised): 11 s on 4 vCPUs (AMD EPYC).", "HSE06 single point with band energies (12 atoms, 48 k-points, bands at 5 k-points, spin-polarised): 27 s on 16 vCPUs (AMD EPYC).", "HSE06 single point, 2 runs (48 atoms, spin-polarised, cell with vacuum): 90 min (6 k-points) and 2.9 h (8 k-points) on 16 vCPUs (AMD EPYC).", "Together these used 86 vCPU-hours.", "These runs were for 3 cuts of its faces together."]}}